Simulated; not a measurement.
{"material": "amorphous Ta₀.₈Al₀.₂O₂.₃ on GaN", "family": "amorphous insulators on GaN and silicon carbide", "design": {"channel": "GaN", "host": "Ta", "guest": "Al", "share": 0.2, "nitrogen": 0}, "what": "one cell of amorphous Ta₀.₈Al₀.₂O₂.₃", "formula": "Al6Ta24O69", "method": "Quenched from the melt with the learned potential PET-MAD, which also gave the vibrations, and relaxed with its cell in r²SCAN (our DFT code). The gap with vibrations is from one snapshot, so its difference from the gap at rest is noisy. A gap is at Γ. It passes over one filled level for every 20 anions, and up to as many empty ones that are spread over fewer than ten atoms. The optical permittivity is from r²SCAN in VASP.", "check_against_measurements": {"summary": "Barriers for holes were compared with 18 photoemission values from three groups, mostly of simple oxides on GaN. A change of insulator within one group's values was 0.63 eV off, against 1.03 eV for predicting no change, but among the metal oxides alone it was hardly better than predicting no change. Barriers for electrons failed the same check (1.6 eV off, no better than no change), and oxynitrides, the interface's own dipole and the other properties are unchecked.", "properties": {"barrier for holes": {"bar": "missed, with an error in a change of 0.63 eV, where 0.5 was allowed and predicting no change gives 1.03", "least_change_taken_as_resolved": "0.65 eV"}}, "failed": {"barrier for electrons": "an error in a change of 1.63 eV, against a bar of 0.50 and 1.60 for predicting no change"}}, "known_limit": "Against 12 measured cases on GaN and SiC, ten of this method's conduction edges were within about 0.8 eV, as often high as low. MgO's was about 3 eV too low, and that of an oxide of Al and Ti 1.5 eV too high. So a change in the barrier for electrons between insulators was no better than predicting none.", "caveats": ["By our own rule, a cell is partly crystallised if its cations' strongest Bragg peak is over half a perfect crystal's. Glassy ones have 0.15 to 0.4 of it, and some lie between.", "The hybrid's gaps of these glasses can miss those of real films by about 2 eV either way. Silica's is 9.9 eV against a measured 8.9 (Afanas'ev and Stesmans, 2000), and MgO's barriers on GaN are 2.3 eV for holes and 0.1 for electrons, against a measured 1.2 and 2.8 (Supardan and colleagues, 2019)."], "quench_ps": 13.8, "partly_crystallised": false, "density_g_cm3": 6.497, "optical_permittivity_zz": 3.786, "gap_ev": {"r2scan": 4.057, "hse06": 5.103, "dielectric_dependent_pbe0": 6.001, "dielectric_dependent_pbe0_with_vibrations": 5.806}, "cations": {"Al": {"anions_around": 4.333, "median_bond_angstrom": 1.791}, "Ta": {"anions_around": 5.542, "median_bond_angstrom": 1.963}}, "largest_force_left_ev_angstrom": 0.047, "structure_from_learned_potential": {"lattice_angstrom": [[11.298, 0.0, 0.0], [0.0, 11.298, 0.0], [0.0, 0.0, 11.298]], "sites_fractional": [["Al", 0.1237, 0.2277, 0.9491], ["Ta", 0.6752, 0.9972, 0.3622], ["Al", 0.2519, 0.1892, 0.5188], ["Ta", 0.5265, 0.6602, 0.2458], ["Ta", 0.9848, 0.1084, 0.4068], ["O", 0.942, 0.4971, 0.5038], ["O", 0.7973, 0.7817, 0.6674], ["Ta", 0.0093, 0.186, 0.6931], ["O", 0.6553, 0.1513, 0.2664], ["O", 0.1999, 0.5037, 0.7524], ["O", 0.4143, 0.8775, 0.9845], ["O", 0.1094, 0.8766, 0.0622], ["O", 0.701, 0.9092, 0.2277], ["Ta", 0.3599, 0.9325, 0.3367], ["O", 0.4409, 0.2985, 0.3485], ["O", 0.8419, 0.0471, 0.3686], ["O", 0.3129, 0.546, 0.3344], ["O", 0.5944, 0.5615, 0.9277], ["O", 0.004, 0.7894, 0.8784], ["O", 0.862, 0.1965, 0.7861], ["O", 0.3018, 0.0465, 0.4631], ["O", 0.71, 0.0092, 0.6966], ["Al", 0.8382, 0.6687, 0.2524], ["O", 0.6547, 0.0521, 0.0293], ["Ta", 0.6147, 0.2895, 0.3628], ["O", 0.3962, 0.5322, 0.584], ["Ta", 0.9085, 0.8699, 0.7711], ["Ta", 0.9057, 0.6569, 0.5534], ["O", 0.3306, 0.1597, 0.6519], ["O", 0.2429, 0.8104, 0.3936], ["O", 0.7462, 0.5998, 0.5265], ["O", 0.4883, 0.9524, 0.633], ["O", 0.4179, 0.3839, 0.7782], ["O", 0.101, 0.1626, 0.5404], ["O", 0.9923, 0.1546, 0.9992], ["Ta", 0.6287, 0.414, 0.8494], ["Ta", 0.0368, 0.7221, 0.0365], ["O", 0.5462, 0.7208, 0.5763], ["O", 0.6809, 0.893, 0.4872], ["O", 0.4556, 0.795, 0.3035], ["Ta", 0.731, 0.1624, 0.6482], ["O", 0.894, 0.9708, 0.1104], ["O", 0.0174, 0.3504, 0.9194], ["O", 0.0841, 0.4822, 0.323], ["Ta", 0.0465, 0.0263, 0.1017], ["Ta", 0.9169, 0.4192, 0.3618], ["Ta", 0.1358, 0.8377, 0.5307], ["O", 0.3989, 0.1114, 0.8775], ["Ta", 0.3653, 0.028, 0.0292], ["O", 0.3071, 0.9751, 0.1927], ["O", 0.8933, 0.7276, 0.1149], ["Ta", 0.1646, 0.6187, 0.3307], ["O", 0.2001, 0.0934, 0.0222], ["O", 0.2624, 0.339, 0.4937], ["O", 0.7808, 0.2444, 0.0521], ["O", 0.8066, 0.9088, 0.895], ["O", 0.393, 0.6423, 0.8333], ["Ta", 0.5902, 0.5611, 0.5553], ["Ta", 0.5073, 0.7095, 0.9357], ["O", 0.0074, 0.7885, 0.6306], ["O", 0.641, 0.2712, 0.7292], ["O", 0.2579, 0.3082, 0.9458], ["O", 0.1549, 0.1853, 0.7937], ["O", 0.5521, 0.3887, 0.5077], ["O", 0.5818, 0.7936, 0.8038], ["Al", 0.3501, 0.0068, 0.6179], ["O", 0.0492, 0.9542, 0.4605], ["Ta", 0.0471, 0.4854, 0.8041], ["O", 0.5252, 0.5543, 0.3771], ["O", 0.1285, 0.6785, 0.1804], ["O", 0.5031, 0.0095, 0.3592], ["O", 0.6554, 0.1579, 0.4932], ["O", 0.685, 0.6763, 0.242], ["O", 0.9871, 0.0084, 0.7292], ["O", 0.4568, 0.643, 0.0986], ["O", 0.8697, 0.517, 0.2404], ["O", 0.0195, 0.3499, 0.6929], ["O", 0.0587, 0.5803, 0.9514], ["Ta", 0.625, 0.2197, 0.0947], ["Al", 0.876, 0.2729, 0.9324], ["Al", 0.3539, 0.5266, 0.7378], ["O", 0.7861, 0.4002, 0.8801], ["O", 0.9798, 0.2643, 0.3437], ["O", 0.9487, 0.5814, 0.7142], ["O", 0.4644, 0.1316, 0.1051], ["O", 0.7608, 0.3641, 0.399], ["O", 0.0699, 0.0701, 0.2599], ["O", 0.1051, 0.666, 0.4857], ["Ta", 0.3308, 0.2453, 0.8134], ["Ta", 0.6199, 0.8538, 0.6526], ["O", 0.5625, 0.3069, 0.964], ["Ta", 0.3886, 0.4297, 0.4403], ["O", 0.2408, 0.8993, 0.6405], ["Ta", 0.7361, 0.9165, 0.0534], ["O", 0.8985, 0.7134, 0.392], ["O", 0.6378, 0.7873, 0.0285], ["O", 0.887, 0.1693, 0.5628], ["O", 0.6123, 0.3522, 0.2055], ["O", 0.6128, 0.5115, 0.7075]]}, "structure_after_r2scan": {"lattice_angstrom": [[11.488, 0.025, -0.153], [0.025, 11.215, -0.23], [-0.153, -0.23, 11.133]], "sites_fractional": [["Al", 0.1254, 0.2346, 0.9571], ["Ta", 0.6725, 0.9999, 0.3629], ["Al", 0.2488, 0.1875, 0.5205], ["Ta", 0.5273, 0.6566, 0.25], ["Ta", 0.981, 0.1046, 0.4071], ["O", 0.9451, 0.4988, 0.5024], ["O", 0.7949, 0.7836, 0.6652], ["Ta", 0.0117, 0.1858, 0.6961], ["O", 0.6551, 0.1504, 0.2598], ["O", 0.2024, 0.4991, 0.7516], ["O", 0.4194, 0.8752, 0.9835], ["O", 0.1124, 0.8784, 0.0631], ["O", 0.7007, 0.9098, 0.2235], ["Ta", 0.3622, 0.9295, 0.3398], ["O", 0.4467, 0.298, 0.3322], ["O", 0.8411, 0.0415, 0.3637], ["O", 0.313, 0.5404, 0.3293], ["O", 0.5856, 0.5595, 0.9322], ["O", 0.9945, 0.7889, 0.8817], ["O", 0.8633, 0.2027, 0.7843], ["O", 0.3022, 0.0439, 0.4669], ["O", 0.7083, 0.0124, 0.6953], ["Al", 0.834, 0.666, 0.2495], ["O", 0.6479, 0.0449, 0.0245], ["Ta", 0.6192, 0.2929, 0.3583], ["O", 0.3994, 0.5271, 0.5824], ["Ta", 0.9087, 0.8736, 0.7715], ["Ta", 0.8995, 0.6587, 0.5561], ["O", 0.3275, 0.1649, 0.6569], ["O", 0.2422, 0.8114, 0.3954], ["O", 0.7457, 0.5927, 0.5314], ["O", 0.485, 0.9521, 0.6309], ["O", 0.417, 0.3858, 0.7832], ["O", 0.1012, 0.1627, 0.5438], ["O", 0.9958, 0.165, 0.0061], ["Ta", 0.6263, 0.4143, 0.8536], ["Ta", 0.0337, 0.7265, 0.0421], ["O", 0.5489, 0.7176, 0.5703], ["O", 0.6755, 0.8928, 0.4834], ["O", 0.4576, 0.788, 0.3223], ["Ta", 0.7354, 0.1636, 0.6491], ["O", 0.8979, 0.9743, 0.1057], ["O", 0.0175, 0.3559, 0.9204], ["O", 0.0807, 0.4792, 0.3163], ["Ta", 0.0485, 0.031, 0.1018], ["Ta", 0.9174, 0.4197, 0.3564], ["Ta", 0.136, 0.8378, 0.5314], ["O", 0.3893, 0.1048, 0.8774], ["Ta", 0.3628, 0.0274, 0.0318], ["O", 0.3108, 0.9674, 0.1918], ["O", 0.8913, 0.7296, 0.1187], ["Ta", 0.1663, 0.6138, 0.3314], ["O", 0.2, 0.0964, 0.0269], ["O", 0.2663, 0.3311, 0.4795], ["O", 0.7791, 0.2382, 0.0465], ["O", 0.8045, 0.9169, 0.8897], ["O", 0.3936, 0.6472, 0.8271], ["Ta", 0.5916, 0.5553, 0.5563], ["Ta", 0.5056, 0.7169, 0.9346], ["O", 0.0041, 0.793, 0.6277], ["O", 0.642, 0.272, 0.7266], ["O", 0.2593, 0.3133, 0.9584], ["O", 0.1572, 0.1927, 0.798], ["O", 0.5508, 0.381, 0.5077], ["O", 0.5795, 0.7958, 0.8001], ["Al", 0.3484, 0.0089, 0.6259], ["O", 0.047, 0.9512, 0.4593], ["Ta", 0.0516, 0.4873, 0.8029], ["O", 0.5272, 0.5424, 0.3733], ["O", 0.1238, 0.683, 0.1869], ["O", 0.5021, 0.0118, 0.355], ["O", 0.6628, 0.1583, 0.487], ["O", 0.6826, 0.6771, 0.2465], ["O", 0.9906, 0.0133, 0.7404], ["O", 0.4583, 0.6552, 0.0984], ["O", 0.8639, 0.5125, 0.2332], ["O", 0.016, 0.3515, 0.6905], ["O", 0.0656, 0.5845, 0.9549], ["Ta", 0.6267, 0.2155, 0.088], ["Al", 0.8771, 0.2794, 0.9355], ["Al", 0.3535, 0.524, 0.7347], ["O", 0.7814, 0.4039, 0.8912], ["O", 0.9724, 0.2604, 0.3435], ["O", 0.9547, 0.5864, 0.7169], ["O", 0.462, 0.1331, 0.1056], ["O", 0.7623, 0.3695, 0.398], ["O", 0.0756, 0.0703, 0.2639], ["O", 0.1126, 0.6642, 0.4866], ["Ta", 0.3312, 0.2491, 0.824], ["Ta", 0.6171, 0.8556, 0.6511], ["O", 0.5584, 0.2976, 0.9562], ["Ta", 0.3898, 0.4228, 0.4318], ["O", 0.2386, 0.9046, 0.6469], ["Ta", 0.7392, 0.9161, 0.0514], ["O", 0.8936, 0.7101, 0.395], ["O", 0.6501, 0.7814, 0.0185], ["O", 0.8901, 0.161, 0.5633], ["O", 0.6171, 0.3533, 0.1998], ["O", 0.6166, 0.5102, 0.7101]]}, "run_times": ["r²SCAN and HSE06 on the channel's crystal in our DFT code (4 atoms): 11 s on 16 vCPUs (Intel Xeon).", "melt, quench and vibrations of the glass with PET-MAD, 6 runs (99 atoms): 953 to 1,958 s each on 4 vCPUs (AMD EPYC, Intel Xeon).", "r²SCAN relaxation of the glass in our DFT code, 6 runs (99 atoms): 158 to 726 s each on 16 vCPUs (AMD EPYC, Intel Xeon).", "levels of the glass in our DFT code, once with HSE06 and twice with dielectric-dependent PBE0, 6 runs (99 atoms): 234 to 569 s each on 16 vCPUs (AMD EPYC, Intel Xeon).", "melt and quench of the insulator on the channel with PET-MAD, 10 runs (276 atoms): 786 to 1,483 s each on 16 vCPUs (AMD EPYC, Intel Xeon).", "r²SCAN relaxation of the stack in our DFT code, 10 runs (366 atoms): 371 to 963 s each on 16 vCPUs (AMD EPYC, Intel Xeon)."]}